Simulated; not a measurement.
{"formula": "NiAuSn", "space_group": "Pnma", "property": "Bader charges", "method": {"name": "r²SCAN, with Bader's analysis of the density", "program": "our DFT code", "known_error": "In our tests on over 100 crystals, our DFT code's and VASP's mean charges of an element differed by 0.01 e in the median, and by about 0.3 e at most, in perchlorates, where our DFT code's match a calculation with all the electrons."}, "notes": ["A Bader charge is not an oxidation state: in a salt it's usually smaller, and in an alloy it also counts how the atoms share the space.", "Our own script averages the atoms' charges, and gives any maximum of the density on a bond between two like atoms of a non-metal or metalloid to those atoms.", "Electrons between the atoms, as in an electride, count as an atom's unless the density has a maximum there.", "The values leave out spin–orbit coupling."], "structure": {"cell": {"a": 8.438, "b": 4.083, "c": 6.123}, "sites": [["Ni", "4c", 0.1062, 0.25, 0.0049], ["Au", "4c", 0.3866, 0.25, 0.7981], ["Sn", "4c", 0.3556, 0.25, 0.2503]], "relaxed_in": "r²SCAN", "starting_structure": "a calculated one from the Alexandria database"}, "values": {"mean_charges_e": {"Ni": -0.08, "Au": -0.61, "Sn": 0.69}, "mean_basin_volumes_Å3": {"Ni": 12.0, "Au": 22.5, "Sn": 18.2}}, "ground_state": {"method": "r²SCAN", "program": "our DFT code", "energy_above_hull_meV_per_atom": 6, "magnetic_order": "none"}, "run_times": {"this_property": ["Our DFT code, r²SCAN single point with Bader charges (12 atoms, 420 k-points): 62 s on 4 vCPUs (AMD EPYC)."]}}